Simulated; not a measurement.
{"formula": "HoCoO3", "space_group": "Pnma", "property": "relaxed structure and ground state", "method": {"name": "optB86b-vdW", "program": "VASP 6.6.1", "in_general": "The crystal is relaxed with density functional theory in VASP, a plane-wave PAW code, using optB86b-vdW, a nonlocal van der Waals functional, with spin. DFT starts from a learned potential's guess (PET-MAD or PET-OMat) where that lies near the starting structure, and from the starting structure too where the guess goes far. A few collinear magnetic orders are tried wherever a moment survives, and the relaxation keeps the starting symmetry unless such an order lowers it. All this is at 0 K, for perfectly ordered crystals, without zero-point energy, spin–orbit coupling or a Hubbard U. VASP gives the energies, forces and stresses, and our own optimiser moves the atoms and the cell, with the stress corrected for the finite cutoff.", "caveats": ["Holding 4f in the core can leave false steps in formation energy against La and Lu, which keep it in the valence. We haven't measured them in optB86b-vdW. A frozen 4f shell overstates the lanthanides' contraction. In our r²SCAN tests against measured cells, insulators' volumes were typically 2% too large with Pr or Nd and 1 to 2% too small with Dy to Tm, against 0.5% too large with Y, La or Lu.", "Our PAW files hold the 4f electrons of Ho in the core, as those of a trivalent ion, so its 4f moments and levels are left out unless a method treats that shell by name."]}, "notes": ["Ho is calculated as trivalent, with its 4f electrons held in the core, so their moment and levels are left out.", "Holding 4f in the core can leave false steps in formation energy against La and Lu, which keep it in the valence. We haven't measured them in optB86b-vdW. A frozen 4f shell overstates the lanthanides' contraction. In our r²SCAN tests against measured cells, insulators' volumes were typically 2% too large with Pr or Nd and 1 to 2% too small with Dy to Tm, against 0.5% too large with Y, La or Lu."], "values": {"volume_Å3_per_atom": 10.17, "density_g_per_cm3": 8.88, "formation_energy_eV_per_atom": -2.54, "band_gap_eV": 0.41, "least_direct_gap_eV": 0.41, "magnetic_order_without_4f_moments": "none"}, "structure": {"cell": {"a": 5.465, "b": 7.326, "c": 5.078}, "sites": [["Ho", "4c", 0.0774, 0.25, 0.4771], ["Co", "4a", 0, 0, 0], ["O", "4c", 0.4718, 0.25, 0.6032], ["O", "8d", 0.1972, 0.5506, 0.6888]], "relaxed_in": "optB86b-vdW", "starting_structure": "a measured one from the Crystallography Open Database", "before_relaxation": {"space_group": "Pnma", "cell": {"a": 5.416, "b": 7.375, "c": 5.144}, "sites": [["Ho", "4c", 0.068, 0.25, 0.482], ["Co", "4a", 0, 0, 0], ["O", "4c", 0.4747, 0.25, 0.5957], ["O", "8d", 0.1999, 0.5485, 0.6952]]}}, "measured": ["Measured at an unlisted temperature: a = 5.416 Å, b = 7.375 Å and c = 5.144 Å (Alonso et al., Journal of Materials Chemistry 16, 1555, 2006; COD 7221402). The relaxed volume is 1.1% smaller. In the measured cell, the relaxed fractional coordinates put every atom within 0.06 Å of its measured place."], "notes_on_the_results": {"notes": ["Relaxed HoCoO₃: space group Pnma, 20 atoms in the primitive cell, 10.17 Å³ per atom, 8.88 g/cm³", "Neighbours: Ho has 8 O at 2.21 to 2.54 Å [1 more O at 3.00 Å]. Co has 6 O (2 at 1.91 and 4 at 1.95 Å) [CoO₆ octahedron]. O1 has 2 Co at 1.91 Å (147° apart) and 2 Ho at 2.21 and 2.25 Å. O2 has 2 Co at 1.95 Å (146° apart) and 3 Ho (1 at 2.26, 1 at 2.41 and 1 at 2.54 Å). The shortest Ho–Co distance is 2.95 Å, Ho–Ho 3.58 Å and Co–Co 3.66 Å.", "Formation energy: −2.540 eV per atom, from hcp Ho (space group P6_3/mmc), ferromagnetic hcp Co (space group P6_3/mmc) and O₂ molecules.", "Magnetism: no moments. No lower state came from starting with parallel or opposed spins. Ho's 4f moment is left out, since its 4f electrons are held in the core.", "Band gap (optB86b-vdW): 0.41 eV, direct, at Γ."]}, "run_times": {"this_calculation": ["VASP, optB86b-vdW single point, 11 runs: from 84 s (20 atoms, 24 k-points, spin-polarised, light settings) to 59 min (40 atoms, 32 k-points, spin-polarised, light settings) on 32 vCPUs, summing to 3.3 h.", "The learned potential PET-OMat, finite-difference Hessian to precondition DFT's relaxation, 3 runs (20 atoms): 9 to 13 s each on 4 vCPUs (Intel Xeon), summing to 32 s.", "VASP, optB86b-vdW relaxation, 3 runs (20 atoms): from 6.0 min (54 k-points, 5 steps) to 43 min (96 k-points, spin-polarised, 10 steps) on 32 vCPUs, summing to 72 min.", "VASP, optB86b-vdW single point with band energies (20 atoms, 96 k-points, bands at 142 k-points): 6.8 min on 32 vCPUs (AMD EPYC).", "Together these used 148 vCPU-hours."]}}